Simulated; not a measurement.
{"material": "amorphous Al₀.₆Hf₀.₄O₁.₇ on InGaAs₂", "family": "amorphous oxides melted in DFT on cubic channels", "design": {"channel": "InGaAs2", "host": "Al", "guest": "Hf", "share": 0.4, "nitrogen": 0}, "what": "one periodic stack of amorphous Al₀.₆Hf₀.₄O₁.₇ and InGaAs₂(001), with two interfaces", "formula": "Al34Ga24Hf23In24As40O109", "method": "A stack is periodic, with two abrupt interfaces on InGaAs₂(001), and has no native oxide, interlayer, hydrogen or fixed charge. Both of the channel's faces end in Ga and In. The insulator has just enough extra anions to take the electrons of the faces' cut bonds. The channel is an unstrained, ordered cell of eight atoms, and not a random alloy. The insulator was first melted and quenched between the faces by the learned potential PET-MAD. It was melted again by Langevin dynamics in r²SCAN (420 eV, Γ point, steps of 3 fs, every mass set to 25 u), for 3.6 ps at 4500 K, and cooled over 8.1 ps. The channel was held as the potential had left it, and its outer three planes were freed below 1100 K. Then r²SCAN relaxed it for up to about eight steps at one k-point, with the channel's inner planes held, and lined up the two sides by the potentials at their atoms. The insulator's edges are medians over 6 cells of the glass alone, which PET-MAD quenched and r²SCAN relaxed. They are from PBE0 with 1/ε∞ of exact exchange, in one snapshot of PET-MAD's zero-point and 300 K vibrations. The channel's edges are HSE06's at r²SCAN's lattice, with the valence edge raised as spin–orbit coupling raises r²SCAN's. The code is our DFT code, but for the channel's lattice and spin–orbit shift and the glass's ε∞, which are VASP's.", "check_against_measurements": {"summary": "This method failed its check, on eight pairs whose measured values were already known, all by internal photoemission in one group. The insulator's conduction edge over the channel's valence edge was 0.46 eV off about its mean miss (root mean square), where 0.35 was asked. The same stacks gave about 0.6 without the DFT melt, and one value for every pair would give 0.22. The edge lay 0.4 eV too low on silicon, on average, with ZrO₂'s 0.9 eV too low, and 0.4 eV too high on Ge and GaAs. Barriers for holes weren't scored. The channel's gap, which the barrier for electrons subtracts, is unchecked, as are the density, the permittivity and the bonds.", "properties": {}}, "caveats": ["The channel's faces keep much of the shape that the potential gave them. In trials, about three quarters of silicon's bonds to the insulator outlasted the DFT melt, and a third of Ge's and GaAs's. A silica-rich glass may melt only in part, as half or more of a silica layer's bonds outlasted it too.", "A stack has a gap if r²SCAN gives it over 0.3 eV at its one k-point. The others are averaged in, and the mean is unsound if they are the majority.", "By our own rule, a cell is partly crystallised if its cations' strongest Bragg peak is over half a perfect crystal's. Glassy ones have 0.15 to 0.4 of it, and some lie between.", "The hybrid's gaps of these glasses can miss those of real films by about 2 eV either way. Silica's is 9.9 eV against a measured 8.9 (Afanas'ev and Stesmans, 2000)."], "against_photoemission": "This very pair wasn't compared. In the check's Al₂O₃ on InGaAs₂, without the DFT melt, the insulator's conduction edge over the channel's valence edge is 0.27 eV below one group's measured value, and the barrier for holes is 1.33 eV above what follows from that group's gap of the insulator. This design may miss by another amount.", "this_stack": {"electron_barrier_ev": 2.798, "hole_barrier_ev": 3.493, "r2scan_gap_at_one_k_point_ev": 1.267}, "mean_of_all_stacks": {"electron_barrier_ev": 2.966, "hole_barrier_ev": 3.324, "percent_with_a_gap": 75.0}, "partly_crystallised": false, "strongest_bragg_peak_of_the_cations": 0.136, "mean_atom_of_the_channel_faces": {"bonds_to_insulator_anions": 2.375, "bonds_to_insulator_cations": 0.438, "bonds_along_the_face": 0.0, "share_with_under_four_bonds": 0.062}, "largest_force_left_ev_angstrom": 0.097, "without_the_dft_melt": {"electron_barrier_ev": 2.461, "hole_barrier_ev": 3.831}, "share_of_face_bonds_that_outlasted_the_dft_melt": 0.29, "share_of_insulator_bonds_that_outlasted_it": 0.14, "oxygen_oxygen_bonds": 0, "structure_from_learned_potential": {"lattice_angstrom": [[11.782, 0.0, 0.0], [0.0, 11.782, 0.0], [0.0, 0.0, 32.24]], "sites_fractional": [["Ga", 0.9943, 0.9814, 0.4553], ["In", 0.2833, 0.2661, 0.4692], ["Ga", 0.0014, 0.4681, 0.4635], ["In", 0.3006, 0.7875, 0.4637], ["Ga", 0.5208, 0.0157, 0.4468], ["In", 0.7524, 0.2477, 0.47], ["Ga", 0.4875, 0.5011, 0.4493], ["In", 0.766, 0.7693, 0.4473], ["As", 0.13, 0.368, 0.4136], ["As", 0.3832, 0.1361, 0.4118], ["As", 0.1307, 0.8686, 0.4154], ["As", 0.3877, 0.6419, 0.4076], ["As", 0.6214, 0.3694, 0.415], ["As", 0.89, 0.1334, 0.415], ["As", 0.6244, 0.8819, 0.4036], ["As", 0.8948, 0.6146, 0.4135], ["Ga", 0.0061, 0.2541, 0.3678], ["In", 0.2496, 0.0031, 0.3666], ["Ga", 0.0042, 0.7475, 0.3671], ["In", 0.2506, 0.5027, 0.3671], ["Ga", 0.5031, 0.2541, 0.3659], ["In", 0.7656, 0.0133, 0.3645], ["Ga", 0.5039, 0.7542, 0.3624], ["In", 0.7514, 0.4999, 0.3667], ["As", 0.1151, 0.125, 0.3198], ["As", 0.385, 0.375, 0.3198], ["As", 0.1151, 0.625, 0.3198], ["As", 0.385, 0.875, 0.3198], ["As", 0.6151, 0.125, 0.3198], ["As", 0.885, 0.375, 0.3198], ["As", 0.6151, 0.625, 0.3198], ["As", 0.885, 0.875, 0.3198], ["Ga", 0.0, 0.0, 0.2741], ["In", 0.25, 0.25, 0.2741], ["Ga", 0.0, 0.5, 0.2741], ["In", 0.25, 0.75, 0.2741], ["Ga", 0.5, 0.0, 0.2741], ["In", 0.75, 0.25, 0.2741], ["Ga", 0.5, 0.5, 0.2741], ["In", 0.75, 0.75, 0.2741], ["As", 0.1151, 0.375, 0.2284], ["As", 0.385, 0.125, 0.2284], ["As", 0.1151, 0.875, 0.2284], ["As", 0.385, 0.625, 0.2284], ["As", 0.6151, 0.375, 0.2284], ["As", 0.885, 0.125, 0.2284], ["As", 0.6151, 0.875, 0.2284], ["As", 0.885, 0.625, 0.2284], ["Ga", 0.0, 0.25, 0.1827], ["In", 0.25, 0.0, 0.1827], ["Ga", 0.0, 0.75, 0.1827], ["In", 0.25, 0.5, 0.1827], ["Ga", 0.5, 0.25, 0.1827], ["In", 0.75, 0.0, 0.1827], ["Ga", 0.5, 0.75, 0.1827], ["In", 0.75, 0.5, 0.1827], ["As", 0.1151, 0.125, 0.137], ["As", 0.385, 0.375, 0.137], ["As", 0.1151, 0.625, 0.137], ["As", 0.385, 0.875, 0.137], ["As", 0.6151, 0.125, 0.137], ["As", 0.885, 0.375, 0.137], ["As", 0.6151, 0.625, 0.137], ["As", 0.885, 0.875, 0.137], ["Ga", 0.0006, 0.0004, 0.0937], ["In", 0.2457, 0.2553, 0.0912], ["Ga", 0.9925, 0.5062, 0.0923], ["In", 0.2415, 0.762, 0.0932], ["Ga", 0.4997, 0.0008, 0.0907], ["In", 0.7436, 0.2553, 0.0912], ["Ga", 0.5017, 0.5029, 0.0914], ["In", 0.7457, 0.7485, 0.089], ["As", 0.1037, 0.3828, 0.0482], ["As", 0.3793, 0.1265, 0.047], ["As", 0.1024, 0.8754, 0.0474], ["As", 0.3817, 0.6361, 0.051], ["As", 0.6143, 0.381, 0.0428], ["As", 0.8847, 0.1276, 0.0494], ["As", 0.6096, 0.8747, 0.0425], ["As", 0.8765, 0.615, 0.0409], ["Ga", 0.9867, 0.2584, 0.003], ["In", 0.2144, 0.0259, 0.0059], ["Ga", 0.9969, 0.7356, 0.9963], ["In", 0.2279, 0.5328, 0.0112], ["Ga", 0.4973, 0.2481, 0.0028], ["In", 0.7983, 0.9632, 0.0078], ["Ga", 0.446, 0.7784, 0.0005], ["In", 0.7629, 0.4683, 0.9895], ["O", 0.2302, 0.0476, 0.9406], ["Hf", 0.6332, 0.4468, 0.8635], ["O", 0.4401, 0.9039, 0.4745], ["O", 0.9554, 0.351, 0.8437], ["Al", 0.9255, 0.2015, 0.7596], ["Al", 0.1164, 0.9286, 0.8639], ["O", 0.4651, 0.0421, 0.8938], ["O", 0.3322, 0.2372, 0.726], ["Al", 0.0317, 0.3385, 0.7029], ["O", 0.3602, 0.4466, 0.6555], ["O", 0.8017, 0.5421, 0.6617], ["O", 0.4095, 0.3312, 0.9691], ["O", 0.567, 0.5356, 0.8084], ["O", 0.671, 0.6355, 0.7384], ["Hf", 0.7312, 0.5588, 0.5181], ["O", 0.9057, 0.544, 0.5084], ["O", 0.7739, 0.1804, 0.7589], ["Hf", 0.2895, 0.2287, 0.6581], ["O", 0.3446, 0.4028, 0.7908], ["O", 0.5264, 0.7985, 0.5457], ["O", 0.4695, 0.6894, 0.9534], ["O", 0.3764, 0.1451, 0.808], ["Hf", 0.8909, 0.456, 0.7981], ["Al", 0.5545, 0.9867, 0.8549], ["Al", 0.8008, 0.7112, 0.7647], ["O", 0.9596, 0.494, 0.9113], ["Hf", 0.076, 0.6916, 0.8158], ["O", 0.358, 0.4803, 0.5533], ["Al", 0.7594, 0.0962, 0.5555], ["O", 0.8731, 0.8912, 0.4707], ["O", 0.7395, 0.4541, 0.919], ["Al", 0.0139, 0.6171, 0.7217], ["O", 0.7198, 0.6594, 0.952], ["Hf", 0.3406, 0.3824, 0.918], ["Hf", 0.5224, 0.3901, 0.6611], ["O", 0.5407, 0.8374, 0.8629], ["Hf", 0.3988, 0.6362, 0.6596], ["O", 0.1971, 0.0608, 0.772], ["O", 0.8819, 0.8709, 0.572], ["O", 0.4098, 0.6772, 0.6026], ["O", 0.1435, 0.0483, 0.5735], ["O", 0.9155, 0.7504, 0.8064], ["O", 0.5481, 0.2376, 0.7603], ["Al", 0.4173, 0.8679, 0.7357], ["O", 0.5393, 0.8991, 0.9454], ["Al", 0.9456, 0.849, 0.6985], ["O", 0.7097, 0.3915, 0.5252], ["O", 0.5968, 0.1185, 0.4815], ["O", 0.7072, 0.7673, 0.803], ["O", 0.3044, 0.5654, 0.7162], ["O", 0.8029, 0.5334, 0.8447], ["O", 0.5929, 0.0386, 0.8055], ["O", 0.9453, 0.7025, 0.9335], ["Al", 0.1586, 0.1959, 0.5661], ["O", 0.893, 0.5901, 0.7529], ["O", 0.7253, 0.4092, 0.7693], ["Al", 0.8552, 0.848, 0.8421], ["O", 0.6865, 0.3347, 0.6866], ["O", 0.6899, 0.9683, 0.552], ["O", 0.8514, 0.1612, 0.5179], ["Hf", 0.4763, 0.6328, 0.5495], ["Al", 0.7998, 0.3963, 0.6562], ["O", 0.1716, 0.3374, 0.677], ["O", 0.1365, 0.0801, 0.8556], ["O", 0.0382, 0.9407, 0.7274], ["O", 0.9507, 0.3482, 0.7519], ["O", 0.1422, 0.2236, 0.5115], ["O", 0.0742, 0.4936, 0.7034], ["Hf", 0.9866, 0.9904, 0.5999], ["Al", 0.1449, 0.9211, 0.7643], ["O", 0.1034, 0.6876, 0.8746], ["O", 0.2214, 0.081, 0.6846], ["Al", 0.9294, 0.2353, 0.6161], ["O", 0.0399, 0.1379, 0.6372], ["O", 0.6754, 0.0636, 0.8759], ["O", 0.5737, 0.5724, 0.4917], ["O", 0.5137, 0.4292, 0.7277], ["Al", 0.2337, 0.1401, 0.8184], ["Al", 0.9824, 0.2449, 0.5175], ["O", 0.4221, 0.2594, 0.5247], ["O", 0.3478, 0.4378, 0.4699], ["O", 0.0316, 0.962, 0.5145], ["Hf", 0.758, 0.1188, 0.8231], ["O", 0.1005, 0.1751, 0.9793], ["Hf", 0.3504, 0.9396, 0.9239], ["Al", 0.6691, 0.3305, 0.5723], ["Al", 0.4218, 0.3306, 0.7547], ["Hf", 0.0876, 0.7004, 0.6236], ["O", 0.487, 0.4028, 0.8838], ["O", 0.0267, 0.5937, 0.5861], ["O", 0.9352, 0.1542, 0.8111], ["O", 0.6011, 0.1605, 0.9744], ["O", 0.2476, 0.6198, 0.8092], ["O", 0.8187, 0.7896, 0.7171], ["O", 0.1291, 0.5196, 0.5048], ["Al", 0.9245, 0.8373, 0.5194], ["O", 0.0411, 0.7458, 0.5193], ["O", 0.4304, 0.0177, 0.7384], ["O", 0.2379, 0.4902, 0.9502], ["Al", 0.0353, 0.2154, 0.8463], ["Al", 0.2793, 0.5211, 0.5082], ["O", 0.2679, 0.8578, 0.7428], ["O", 0.2801, 0.869, 0.5258], ["O", 0.2162, 0.6156, 0.6474], ["Al", 0.5211, 0.1445, 0.5291], ["Hf", 0.5655, 0.7098, 0.8206], ["O", 0.3361, 0.8792, 0.9826], ["O", 0.9305, 0.3275, 0.6622], ["O", 0.1198, 0.8649, 0.8132], ["Al", 0.1519, 0.9124, 0.5446], ["O", 0.2764, 0.2607, 0.594], ["O", 0.4287, 0.7726, 0.6943], ["Hf", 0.6992, 0.8119, 0.569], ["O", 0.4466, 0.767, 0.7772], ["Al", 0.2952, 0.0946, 0.733], ["O", 0.0177, 0.2642, 0.5714], ["Al", 0.1441, 0.1695, 0.9266], ["Hf", 0.6228, 0.0423, 0.9347], ["Hf", 0.1077, 0.5787, 0.9198], ["O", 0.8143, 0.9709, 0.8187], ["O", 0.0018, 0.7172, 0.6786], ["O", 0.9349, 0.8738, 0.9789], ["O", 0.7883, 0.7855, 0.8867], ["O", 0.0189, 0.1759, 0.7186], ["Hf", 0.2049, 0.4415, 0.8193], ["O", 0.9679, 0.947, 0.6585], ["Hf", 0.2891, 0.6849, 0.7567], ["Al", 0.4906, 0.1085, 0.7779], ["O", 0.3448, 0.6556, 0.5075], ["Al", 0.3966, 0.3432, 0.5687], ["O", 0.5354, 0.3752, 0.5953], ["O", 0.6497, 0.6151, 0.567], ["O", 0.2153, 0.4757, 0.8772], ["Al", 0.6151, 0.5082, 0.7578], ["O", 0.444, 0.0373, 0.5504], ["O", 0.9715, 0.9008, 0.8806], ["O", 0.0518, 0.5206, 0.8048], ["Al", 0.682, 0.2881, 0.7401], ["O", 0.1567, 0.2701, 0.8182], ["O", 0.6125, 0.6245, 0.8772], ["O", 0.1212, 0.6527, 0.978], ["O", 0.8816, 0.3281, 0.9671], ["O", 0.2473, 0.254, 0.904], ["Al", 0.2166, 0.4861, 0.6799], ["O", 0.931, 0.3344, 0.4793], ["O", 0.7856, 0.3327, 0.6068], ["O", 0.2441, 0.8784, 0.8849], ["Al", 0.0267, 0.6047, 0.5322], ["Al", 0.4273, 0.9071, 0.5296], ["O", 0.5608, 0.5716, 0.6621], ["O", 0.7395, 0.293, 0.8606], ["Hf", 0.5966, 0.7447, 0.9229], ["O", 0.113, 0.7003, 0.7506], ["O", 0.78, 0.7392, 0.5165], ["O", 0.0079, 0.2147, 0.9015], ["O", 0.1093, 0.8471, 0.5941], ["Al", 0.889, 0.8535, 0.9259], ["O", 0.6409, 0.1894, 0.5597], ["Hf", 0.7046, 0.6674, 0.675], ["O", 0.771, 0.9593, 0.9423], ["O", 0.7026, 0.7796, 0.63], ["Hf", 0.8213, 0.6139, 0.904], ["Al", 0.0603, 0.0627, 0.6858], ["O", 0.8561, 0.1071, 0.5976], ["Hf", 0.878, 0.3425, 0.9011], ["O", 0.4546, 0.2376, 0.6581]]}, "structure_after_r2scan_melt": {"lattice_angstrom": [[11.782, 0.0, 0.0], [0.0, 11.782, 0.0], [0.0, 0.0, 32.24]], "sites_fractional": [["Ga", 0.0029, 0.0012, 0.4465], ["In", 0.2549, 0.302, 0.4821], ["Ga", 0.9672, 0.4787, 0.4655], ["In", 0.3054, 0.7836, 0.4621], ["Ga", 0.5067, 0.0207, 0.4423], ["In", 0.7384, 0.234, 0.4643], ["Ga", 0.5103, 0.486, 0.4609], ["In", 0.7777, 0.7867, 0.449], ["As", 0.1145, 0.3789, 0.4204], ["As", 0.3753, 0.1613, 0.4143], ["As", 0.1363, 0.8684, 0.4142], ["As", 0.4063, 0.6313, 0.4152], ["As", 0.6252, 0.3687, 0.4137], ["As", 0.8877, 0.1396, 0.4113], ["As", 0.6186, 0.8809, 0.4053], ["As", 0.8917, 0.6251, 0.4141], ["Ga", 0.0071, 0.2556, 0.3665], ["In", 0.2601, 0.0093, 0.3686], ["Ga", 0.0076, 0.7485, 0.3666], ["In", 0.2515, 0.5039, 0.3704], ["Ga", 0.4974, 0.2582, 0.3661], ["In", 0.7569, 0.0115, 0.3638], ["Ga", 0.5041, 0.7517, 0.3637], ["In", 0.7553, 0.5057, 0.3684], ["As", 0.1151, 0.125, 0.3198], ["As", 0.385, 0.375, 0.3198], ["As", 0.1151, 0.625, 0.3198], ["As", 0.385, 0.875, 0.3198], ["As", 0.6151, 0.125, 0.3198], ["As", 0.885, 0.375, 0.3198], ["As", 0.6151, 0.625, 0.3198], ["As", 0.885, 0.875, 0.3198], ["Ga", 0.0, 0.0, 0.2741], ["In", 0.25, 0.25, 0.2741], ["Ga", 0.0, 0.5, 0.2741], ["In", 0.25, 0.75, 0.2741], ["Ga", 0.5, 0.0, 0.2741], ["In", 0.75, 0.25, 0.2741], ["Ga", 0.5, 0.5, 0.2741], ["In", 0.75, 0.75, 0.2741], ["As", 0.1151, 0.375, 0.2284], ["As", 0.385, 0.125, 0.2284], ["As", 0.1151, 0.875, 0.2284], ["As", 0.385, 0.625, 0.2284], ["As", 0.6151, 0.375, 0.2284], ["As", 0.885, 0.125, 0.2284], ["As", 0.6151, 0.875, 0.2284], ["As", 0.885, 0.625, 0.2284], ["Ga", 0.0, 0.25, 0.1827], ["In", 0.25, 0.0, 0.1827], ["Ga", 0.0, 0.75, 0.1827], ["In", 0.25, 0.5, 0.1827], ["Ga", 0.5, 0.25, 0.1827], ["In", 0.75, 0.0, 0.1827], ["Ga", 0.5, 0.75, 0.1827], ["In", 0.75, 0.5, 0.1827], ["As", 0.1151, 0.125, 0.137], ["As", 0.385, 0.375, 0.137], ["As", 0.1151, 0.625, 0.137], ["As", 0.385, 0.875, 0.137], ["As", 0.6151, 0.125, 0.137], ["As", 0.885, 0.375, 0.137], ["As", 0.6151, 0.625, 0.137], ["As", 0.885, 0.875, 0.137], ["Ga", 0.9962, 0.0007, 0.0893], ["In", 0.2513, 0.2471, 0.0922], ["Ga", 0.9978, 0.4957, 0.0922], ["In", 0.25, 0.7492, 0.0921], ["Ga", 0.5033, 0.9945, 0.0902], ["In", 0.7464, 0.2494, 0.0892], ["Ga", 0.5053, 0.4978, 0.0892], ["In", 0.7496, 0.7433, 0.0891], ["As", 0.1033, 0.3667, 0.0471], ["As", 0.3815, 0.1191, 0.0455], ["As", 0.1194, 0.8782, 0.0466], ["As", 0.3732, 0.6191, 0.0429], ["As", 0.6357, 0.4021, 0.0412], ["As", 0.8696, 0.1035, 0.039], ["As", 0.6082, 0.8676, 0.0423], ["As", 0.8905, 0.6095, 0.0422], ["Ga", 0.9972, 0.2325, 0.9999], ["In", 0.2318, 0.0137, 0.9965], ["Ga", 0.0224, 0.7355, 0.0029], ["In", 0.2161, 0.5096, 0.0032], ["Ga", 0.5143, 0.257, 0.0175], ["In", 0.7724, 0.929, 0.9878], ["Ga", 0.4534, 0.7705, 0.9995], ["In", 0.8394, 0.4791, 0.9768], ["O", 0.1629, 0.2363, 0.7456], ["Hf", 0.6064, 0.9708, 0.8008], ["O", 0.3974, 0.9427, 0.473], ["O", 0.1, 0.6481, 0.753], ["Al", 0.0541, 0.4446, 0.8472], ["Al", 0.3436, 0.9306, 0.9205], ["O", 0.2289, 0.2101, 0.8943], ["O", 0.3104, 0.2062, 0.8105], ["Al", 0.4067, 0.235, 0.771], ["O", 0.6229, 0.2744, 0.5178], ["O", 0.3732, 0.5636, 0.5843], ["O", 0.6759, 0.3627, 0.8511], ["O", 0.7025, 0.7298, 0.6511], ["O", 0.446, 0.6964, 0.834], ["Hf", 0.6825, 0.6387, 0.5501], ["O", 0.6956, 0.4669, 0.5742], ["O", 0.5212, 0.5031, 0.7909], ["Hf", 0.5438, 0.0797, 0.6933], ["O", 0.7524, 0.4239, 0.9227], ["O", 0.3913, 0.7776, 0.6273], ["O", 0.35, 0.8029, 0.7182], ["O", 0.1166, 0.3302, 0.6141], ["Hf", 0.9415, 0.0947, 0.8354], ["Al", 0.5897, 0.84, 0.9295], ["Al", 0.659, 0.6696, 0.7017], ["O", 0.1211, 0.6397, 0.9682], ["Hf", 0.3241, 0.8185, 0.833], ["O", 0.9173, 0.3679, 0.5716], ["Al", 0.8226, 0.8172, 0.8329], ["O", 0.8869, 0.9125, 0.4687], ["O", 0.6744, 0.8193, 0.8198], ["Al", 0.5453, 0.0324, 0.5988], ["O", 0.3592, 0.8745, 0.9733], ["Hf", 0.2912, 0.3688, 0.906], ["Hf", 0.5652, 0.3135, 0.6385], ["O", 0.9246, 0.7659, 0.7952], ["Hf", 0.1596, 0.8353, 0.7298], ["O", 0.7399, 0.1016, 0.6955], ["O", 0.5641, 0.926, 0.6369], ["O", 0.829, 0.5071, 0.6432], ["O", 0.0801, 0.5297, 0.5915], ["O", 0.8205, 0.71, 0.8696], ["O", 0.2892, 0.425, 0.6634], ["Al", 0.0334, 0.5397, 0.7271], ["O", 0.5244, 0.7073, 0.9508], ["Al", 0.8224, 0.1863, 0.6584], ["O", 0.7205, 0.7197, 0.5023], ["O", 0.6198, 0.0832, 0.4763], ["O", 0.1026, 0.0966, 0.8217], ["O", 0.1806, 0.7954, 0.8007], ["O", 0.5992, 0.58, 0.8685], ["O", 0.5189, 0.669, 0.6724], ["O", 0.5326, 0.0657, 0.8476], ["Al", 0.0773, 0.4015, 0.56], ["O", 0.0689, 0.5972, 0.8413], ["O", 0.5303, 0.2875, 0.7944], ["Al", 0.7042, 0.2602, 0.8082], ["O", 0.4664, 0.8432, 0.8958], ["O", 0.791, 0.9284, 0.759], ["O", 0.2175, 0.4113, 0.5366], ["Hf", 0.347, 0.7448, 0.5654], ["Al", 0.7975, 0.0723, 0.7457], ["O", 0.8107, 0.6994, 0.7152], ["O", 0.4418, 0.2771, 0.8787], ["O", 0.8631, 0.9525, 0.8468], ["O", 0.0097, 0.5851, 0.6774], ["O", 0.1564, 0.0987, 0.5875], ["O", 0.1863, 0.7268, 0.5798], ["Hf", 0.8638, 0.6652, 0.647], ["Al", 0.0603, 0.7001, 0.8018], ["O", 0.2749, 0.714, 0.8876], ["O", 0.1999, 0.9914, 0.7345], ["Al", 0.8069, 0.4095, 0.6047], ["O", 0.3702, 0.3549, 0.7407], ["O", 0.7373, 0.8182, 0.9317], ["O", 0.3273, 0.6552, 0.5127], ["O", 0.5651, 0.9527, 0.7364], ["Al", 0.4743, 0.8354, 0.7441], ["Al", 0.1446, 0.738, 0.6313], ["O", 0.4725, 0.0681, 0.5503], ["O", 0.8271, 0.1613, 0.527], ["O", 0.3164, 0.8933, 0.5438], ["Hf", 0.5576, 0.4016, 0.736], ["O", 0.1143, 0.1543, 0.9758], ["Hf", 0.3682, 0.1195, 0.8624], ["Al", 0.5891, 0.3975, 0.545], ["Al", 0.8757, 0.8103, 0.7447], ["Hf", 0.004, 0.6617, 0.559], ["O", 0.2012, 0.9944, 0.9322], ["O", 0.8373, 0.6538, 0.5795], ["O", 0.9127, 0.4259, 0.8637], ["O", 0.5537, 0.2309, 0.965], ["O", 0.9884, 0.1569, 0.8961], ["O", 0.3759, 0.0052, 0.6739], ["O", 0.3942, 0.4216, 0.4924], ["Al", 0.167, 0.1973, 0.6245], ["O", 0.9995, 0.7394, 0.6196], ["O", 0.7524, 0.5712, 0.8078], ["O", 0.4447, 0.8864, 0.7951], ["Al", 0.1644, 0.2152, 0.8007], ["Al", 0.3299, 0.507, 0.5332], ["O", 0.0531, 0.0194, 0.504], ["O", 0.6715, 0.0638, 0.5718], ["O", 0.2259, 0.6227, 0.6532], ["Al", 0.603, 0.1268, 0.528], ["Hf", 0.1266, 0.4821, 0.6479], ["O", 0.6095, 0.9777, 0.9511], ["O", 0.7205, 0.353, 0.765], ["O", 0.1154, 0.4161, 0.7113], ["Al", 0.9562, 0.9025, 0.5181], ["O", 0.8715, 0.3558, 0.4814], ["O", 0.672, 0.5309, 0.7262], ["Hf", 0.6003, 0.6542, 0.8043], ["O", 0.1898, 0.8437, 0.6656], ["Al", 0.2839, 0.0835, 0.7075], ["O", 0.877, 0.1223, 0.6163], ["Al", 0.1237, 0.126, 0.9214], ["Hf", 0.5776, 0.1224, 0.923], ["Hf", 0.1209, 0.6498, 0.9028], ["O", 0.7339, 0.1622, 0.9094], ["O", 0.0003, 0.8542, 0.7215], ["O", 0.8304, 0.2224, 0.8378], ["O", 0.8803, 0.5992, 0.9286], ["O", 0.083, 0.3386, 0.8106], ["Hf", 0.5192, 0.4101, 0.8459], ["O", 0.576, 0.7246, 0.7477], ["Hf", 0.9908, 0.2886, 0.7415], ["Al", 0.561, 0.7752, 0.6312], ["O", 0.0144, 0.5204, 0.5176], ["Al", 0.9118, 0.2812, 0.5265], ["O", 0.4995, 0.3545, 0.585], ["O", 0.5811, 0.5216, 0.5132], ["O", 0.411, 0.0699, 0.9199], ["Al", 0.2492, 0.3312, 0.7083], ["O", 0.5576, 0.7262, 0.5782], ["O", 0.9157, 0.8176, 0.9727], ["O", 0.4085, 0.1217, 0.7363], ["Al", 0.7826, 0.4904, 0.7623], ["O", 0.9261, 0.2547, 0.6894], ["O", 0.1504, 0.4588, 0.8915], ["O", 0.3045, 0.4053, 0.9626], ["O", 0.9196, 0.3226, 0.9604], ["O", 0.302, 0.9573, 0.8635], ["Al", 0.1267, 0.1215, 0.5349], ["O", 0.8764, 0.9313, 0.5602], ["O", 0.5097, 0.4484, 0.6723], ["O", 0.3941, 0.4951, 0.8821], ["Al", 0.3564, 0.0179, 0.5202], ["Al", 0.338, 0.8629, 0.6674], ["O", 0.7344, 0.2983, 0.6353], ["O", 0.0206, 0.7705, 0.9004], ["Hf", 0.4503, 0.6553, 0.8947], ["O", 0.2347, 0.1959, 0.6742], ["O", 0.2646, 0.1356, 0.5116], ["O", 0.6892, 0.1167, 0.7832], ["O", 0.0625, 0.2587, 0.5286], ["Al", 0.8761, 0.7533, 0.9219], ["O", 0.5647, 0.2537, 0.704], ["Hf", 0.3923, 0.5648, 0.6461], ["O", 0.9175, 0.1472, 0.7658], ["O", 0.9257, 0.4584, 0.7515], ["Hf", 0.7841, 0.5395, 0.8765], ["Al", 0.8249, 0.0655, 0.5708], ["O", 0.0177, 0.7721, 0.5158], ["Hf", 0.8443, 0.2832, 0.9011], ["O", 0.5292, 0.147, 0.6341]]}, "structure_after_r2scan": {"lattice_angstrom": [[11.782, 0.0, 0.0], [0.0, 11.782, 0.0], [0.0, 0.0, 32.24]], "sites_fractional": [["Ga", 0.9969, 0.0021, 0.4471], ["In", 0.2538, 0.2991, 0.4812], ["Ga", 0.9652, 0.4751, 0.4657], ["In", 0.298, 0.7932, 0.4666], ["Ga", 0.5115, 0.0217, 0.4394], ["In", 0.7317, 0.2357, 0.4639], ["Ga", 0.4984, 0.4953, 0.4607], ["In", 0.7741, 0.7828, 0.4503], ["As", 0.1153, 0.3775, 0.4208], ["As", 0.378, 0.1608, 0.4125], ["As", 0.133, 0.8731, 0.4142], ["As", 0.3963, 0.6393, 0.4162], ["As", 0.6155, 0.3735, 0.414], ["As", 0.884, 0.1418, 0.4111], ["As", 0.6207, 0.8771, 0.4043], ["As", 0.8917, 0.6237, 0.4147], ["Ga", 0.0069, 0.2568, 0.367], ["In", 0.2596, 0.012, 0.3683], ["Ga", 0.0081, 0.7494, 0.3678], ["In", 0.2523, 0.5046, 0.3712], ["Ga", 0.5017, 0.2563, 0.3649], ["In", 0.7592, 0.0091, 0.3643], ["Ga", 0.5025, 0.7499, 0.3638], ["In", 0.7516, 0.5024, 0.3683], ["As", 0.1151, 0.125, 0.3198], ["As", 0.385, 0.375, 0.3198], ["As", 0.1151, 0.625, 0.3198], ["As", 0.385, 0.875, 0.3198], ["As", 0.6151, 0.125, 0.3198], ["As", 0.885, 0.375, 0.3198], ["As", 0.6151, 0.625, 0.3198], ["As", 0.885, 0.875, 0.3198], ["Ga", 0.0, 0.0, 0.2741], ["In", 0.25, 0.25, 0.2741], ["Ga", 0.0, 0.5, 0.2741], ["In", 0.25, 0.75, 0.2741], ["Ga", 0.5, 0.0, 0.2741], ["In", 0.75, 0.25, 0.2741], ["Ga", 0.5, 0.5, 0.2741], ["In", 0.75, 0.75, 0.2741], ["As", 0.1151, 0.375, 0.2284], ["As", 0.385, 0.125, 0.2284], ["As", 0.1151, 0.875, 0.2284], ["As", 0.385, 0.625, 0.2284], ["As", 0.6151, 0.375, 0.2284], ["As", 0.885, 0.125, 0.2284], ["As", 0.6151, 0.875, 0.2284], ["As", 0.885, 0.625, 0.2284], ["Ga", 0.0, 0.25, 0.1827], ["In", 0.25, 0.0, 0.1827], ["Ga", 0.0, 0.75, 0.1827], ["In", 0.25, 0.5, 0.1827], ["Ga", 0.5, 0.25, 0.1827], ["In", 0.75, 0.0, 0.1827], ["Ga", 0.5, 0.75, 0.1827], ["In", 0.75, 0.5, 0.1827], ["As", 0.1151, 0.125, 0.137], ["As", 0.385, 0.375, 0.137], ["As", 0.1151, 0.625, 0.137], ["As", 0.385, 0.875, 0.137], ["As", 0.6151, 0.125, 0.137], ["As", 0.885, 0.375, 0.137], ["As", 0.6151, 0.625, 0.137], ["As", 0.885, 0.875, 0.137], ["Ga", 0.9929, 0.0003, 0.0897], ["In", 0.2493, 0.2503, 0.0913], ["Ga", 0.9973, 0.4982, 0.0929], ["In", 0.2491, 0.7519, 0.0917], ["Ga", 0.502, 0.9983, 0.0901], ["In", 0.7501, 0.2469, 0.0882], ["Ga", 0.5035, 0.5016, 0.0906], ["In", 0.7504, 0.7429, 0.0884], ["As", 0.0999, 0.3671, 0.0478], ["As", 0.3752, 0.1185, 0.044], ["As", 0.1111, 0.8728, 0.0455], ["As", 0.3738, 0.6221, 0.0433], ["As", 0.631, 0.3952, 0.0416], ["As", 0.8678, 0.1015, 0.0383], ["As", 0.6065, 0.8647, 0.0418], ["As", 0.8847, 0.6039, 0.0425], ["Ga", 0.9923, 0.2363, 0.001], ["In", 0.2208, 0.0095, 0.9967], ["Ga", 0.0113, 0.7299, 0.0022], ["In", 0.2141, 0.5103, 0.0044], ["Ga", 0.5029, 0.2566, 0.0139], ["In", 0.7659, 0.9289, 0.987], ["Ga", 0.4487, 0.7738, 0.999], ["In", 0.7979, 0.4674, 0.9809], ["O", 0.145, 0.2376, 0.7463], ["Hf", 0.5995, 0.9738, 0.8011], ["O", 0.4012, 0.9489, 0.471], ["O", 0.0835, 0.6543, 0.7531], ["Al", 0.0407, 0.4482, 0.8491], ["Al", 0.3345, 0.9354, 0.9203], ["O", 0.2181, 0.208, 0.8937], ["O", 0.2965, 0.2063, 0.8101], ["Al", 0.391, 0.2377, 0.7703], ["O", 0.6115, 0.2726, 0.5191], ["O", 0.3617, 0.5607, 0.585], ["O", 0.6606, 0.3712, 0.8485], ["O", 0.6861, 0.7268, 0.6486], ["O", 0.4323, 0.6972, 0.8321], ["Hf", 0.6693, 0.6377, 0.5503], ["O", 0.6868, 0.4659, 0.5735], ["O", 0.5053, 0.507, 0.7894], ["Hf", 0.5306, 0.0818, 0.6931], ["O", 0.7313, 0.4074, 0.9228], ["O", 0.3788, 0.7914, 0.625], ["O", 0.3378, 0.8087, 0.7187], ["O", 0.1063, 0.3338, 0.6141], ["Hf", 0.927, 0.0972, 0.8363], ["Al", 0.581, 0.8453, 0.9288], ["Al", 0.6409, 0.6714, 0.7003], ["O", 0.1159, 0.6334, 0.9681], ["Hf", 0.3112, 0.8243, 0.8326], ["O", 0.9081, 0.3702, 0.5722], ["Al", 0.8118, 0.8137, 0.8348], ["O", 0.8777, 0.9156, 0.469], ["O", 0.6609, 0.8201, 0.8212], ["Al", 0.5413, 0.0325, 0.5987], ["O", 0.3503, 0.8742, 0.9718], ["Hf", 0.281, 0.3684, 0.9069], ["Hf", 0.5557, 0.3133, 0.6387], ["O", 0.9086, 0.7649, 0.7955], ["Hf", 0.143, 0.8418, 0.7311], ["O", 0.7254, 0.1065, 0.6954], ["O", 0.5557, 0.9276, 0.6366], ["O", 0.8215, 0.5069, 0.6443], ["O", 0.0731, 0.5321, 0.5919], ["O", 0.8079, 0.702, 0.8704], ["O", 0.2752, 0.4238, 0.6648], ["Al", 0.019, 0.5456, 0.727], ["O", 0.5199, 0.7119, 0.9493], ["Al", 0.811, 0.1892, 0.6588], ["O", 0.7108, 0.7189, 0.5031], ["O", 0.618, 0.0849, 0.4759], ["O", 0.0855, 0.0978, 0.8205], ["O", 0.1673, 0.8031, 0.8003], ["O", 0.5838, 0.5796, 0.8684], ["O", 0.5006, 0.668, 0.67], ["O", 0.5277, 0.0711, 0.8487], ["Al", 0.0698, 0.4024, 0.5598], ["O", 0.0623, 0.5981, 0.8403], ["O", 0.5143, 0.2898, 0.7943], ["Al", 0.691, 0.2637, 0.8084], ["O", 0.4574, 0.8461, 0.8946], ["O", 0.7731, 0.9352, 0.7599], ["O", 0.2107, 0.4077, 0.5366], ["Hf", 0.3339, 0.7431, 0.5655], ["Al", 0.7806, 0.0794, 0.7459], ["O", 0.7951, 0.7082, 0.7144], ["O", 0.4261, 0.2855, 0.8778], ["O", 0.8503, 0.9532, 0.8458], ["O", 0.0002, 0.5922, 0.6769], ["O", 0.1502, 0.1017, 0.5877], ["O", 0.173, 0.7341, 0.5802], ["Hf", 0.8511, 0.6663, 0.6465], ["Al", 0.0473, 0.7036, 0.8023], ["O", 0.2669, 0.7214, 0.8871], ["O", 0.1872, 0.997, 0.7353], ["Al", 0.7974, 0.4133, 0.6046], ["O", 0.3558, 0.3559, 0.7399], ["O", 0.7282, 0.8305, 0.9292], ["O", 0.3162, 0.6478, 0.5132], ["O", 0.5532, 0.9582, 0.7367], ["Al", 0.4615, 0.8404, 0.7444], ["Al", 0.1307, 0.7412, 0.632], ["O", 0.4659, 0.0602, 0.5499], ["O", 0.8215, 0.1629, 0.5266], ["O", 0.302, 0.8816, 0.5335], ["Hf", 0.5421, 0.4021, 0.7357], ["O", 0.1047, 0.1573, 0.9738], ["Hf", 0.3595, 0.1251, 0.8627], ["Al", 0.5775, 0.3971, 0.5447], ["Al", 0.8583, 0.8177, 0.7447], ["Hf", 0.9944, 0.6626, 0.5583], ["O", 0.1905, 0.9915, 0.9323], ["O", 0.8275, 0.6526, 0.5784], ["O", 0.9017, 0.4328, 0.8683], ["O", 0.5397, 0.2362, 0.9613], ["O", 0.9796, 0.1549, 0.8955], ["O", 0.3642, 0.0062, 0.6733], ["O", 0.3881, 0.4195, 0.4928], ["Al", 0.1533, 0.2003, 0.6251], ["O", 0.9869, 0.7418, 0.6194], ["O", 0.7368, 0.573, 0.8059], ["O", 0.4346, 0.8933, 0.7955], ["Al", 0.1496, 0.2173, 0.8013], ["Al", 0.3212, 0.5055, 0.5332], ["O", 0.0441, 0.0218, 0.5048], ["O", 0.664, 0.0688, 0.5716], ["O", 0.218, 0.626, 0.6529], ["Al", 0.5954, 0.1261, 0.5272], ["Hf", 0.1156, 0.4843, 0.6479], ["O", 0.5925, 0.9809, 0.9521], ["O", 0.7072, 0.3549, 0.7641], ["O", 0.0994, 0.4202, 0.712], ["Al", 0.9457, 0.9078, 0.5186], ["O", 0.8631, 0.3602, 0.4826], ["O", 0.6587, 0.5323, 0.7239], ["Hf", 0.5874, 0.6575, 0.8041], ["O", 0.1745, 0.8458, 0.667], ["Al", 0.2716, 0.0845, 0.7065], ["O", 0.8674, 0.1234, 0.6171], ["Al", 0.1145, 0.1222, 0.9205], ["Hf", 0.5723, 0.1217, 0.9213], ["Hf", 0.1191, 0.6438, 0.9039], ["O", 0.7348, 0.1547, 0.9145], ["O", 0.9841, 0.8613, 0.7226], ["O", 0.8158, 0.2268, 0.8398], ["O", 0.8221, 0.5964, 0.9353], ["O", 0.0708, 0.342, 0.8128], ["Hf", 0.5035, 0.4148, 0.8441], ["O", 0.563, 0.729, 0.747], ["Hf", 0.9768, 0.2933, 0.7421], ["Al", 0.5465, 0.7756, 0.6296], ["O", 0.0093, 0.5193, 0.5185], ["Al", 0.9031, 0.2835, 0.5276], ["O", 0.4888, 0.3595, 0.5866], ["O", 0.5687, 0.5232, 0.5131], ["O", 0.4015, 0.0727, 0.9199], ["Al", 0.2311, 0.3333, 0.7086], ["O", 0.542, 0.7273, 0.5768], ["O", 0.901, 0.8084, 0.9735], ["O", 0.3942, 0.1273, 0.735], ["Al", 0.7664, 0.4926, 0.7607], ["O", 0.9154, 0.2571, 0.6898], ["O", 0.1371, 0.4586, 0.8931], ["O", 0.2969, 0.4025, 0.9632], ["O", 0.907, 0.3204, 0.9632], ["O", 0.2909, 0.965, 0.8631], ["Al", 0.119, 0.123, 0.5354], ["O", 0.8668, 0.937, 0.5607], ["O", 0.4976, 0.4454, 0.6735], ["O", 0.3795, 0.4998, 0.8832], ["Al", 0.3518, 0.015, 0.5172], ["Al", 0.324, 0.8645, 0.6674], ["O", 0.7242, 0.3012, 0.6342], ["O", 0.0012, 0.7492, 0.9043], ["Hf", 0.4402, 0.6598, 0.8939], ["O", 0.2208, 0.1996, 0.6741], ["O", 0.256, 0.1323, 0.5107], ["O", 0.6752, 0.1234, 0.784], ["O", 0.0521, 0.2592, 0.5291], ["Al", 0.8543, 0.7425, 0.9239], ["O", 0.5538, 0.2527, 0.703], ["Hf", 0.3796, 0.5572, 0.6465], ["O", 0.9003, 0.1533, 0.7674], ["O", 0.9115, 0.4639, 0.7515], ["Hf", 0.7626, 0.5324, 0.8784], ["Al", 0.8156, 0.0686, 0.5714], ["O", 0.0086, 0.7752, 0.5163], ["Hf", 0.8382, 0.279, 0.9042], ["O", 0.5168, 0.1467, 0.6337]]}, "definitions": "The barrier for holes is the channel's valence edge less the insulator's, and that for electrons is the insulator's conduction edge less the channel's. By our own rule, the glass's valence edge passes over one filled level for every 20 anions, which in oxides usually puts it 0.2 to 0.7 eV under the highest, and with nitrogen can put it further. Its conduction edge passes over up to as many empty levels that are spread over fewer than ten atoms.", "run_times": ["r²SCAN and HSE06 on the channel's crystal in our DFT code (8 atoms): 279 s on 16 vCPUs (AMD EPYC).", "melt, quench and vibrations of the glass with PET-MAD, 6 runs (108 atoms): 1,012 to 2,528 s each on 4 vCPUs (AMD EPYC, Intel Xeon).", "r²SCAN relaxation of the glass in our DFT code, 6 runs (108 atoms): 90 to 277 s each on 16 vCPUs (AMD EPYC, Intel Xeon).", "levels of the glass in our DFT code, once with HSE06 and twice with dielectric-dependent PBE0, 6 runs (108 atoms): 257 to 540 s each on 16 vCPUs (AMD EPYC, Intel Xeon).", "melt and quench of the insulator on the channel with PET-MAD, 4 runs (254 atoms): 595 to 984 s each on 16 vCPUs (Intel Xeon).", "r²SCAN dynamics of the stack in our DFT code, 156 runs (254 atoms): 1,108 to 6,484 s each on 16 vCPUs (AMD EPYC, Intel Xeon).", "r²SCAN relaxation of the stack in our DFT code, 8 runs (254 atoms): 328 to 532 s each on 16 vCPUs (AMD EPYC, Intel Xeon)."]}